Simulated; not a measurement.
{"formula": "Ba4InReO8", "space_group": "Cmmm", "property": "effective masses", "method": {"name": "r²SCAN without spin–orbit coupling or phonons, as the bare bands' conductivity masses, averaged over each edge's carriers at 300 K", "program": "The DFT code and BoltzTraP2 26.3.1"}, "notes": ["A carrier's mass is the harmonic mean over directions.", "The distance to the next band is the least at one k-point, among the states within 0.1 eV of the edge.", "The masses are averaged over magnetic domains.", "Spin–orbit coupling on its heavy atoms can change the masses markedly.", "The moments are held in their order, which a real crystal may have lost at 300 K. Another order, even of nearly the same energy, can halve or double a heavy mass.", "The remaining notes are on the crystal's structure and ground state.", "The magnetic orders were compared without spin–orbit coupling, which is strong on Re, and can change which is lowest.", "r²SCAN can choose the wrong magnetic order, or give one to a crystal that really has none."], "caution": "Some of these results are doubtful; see the notes after them.", "values": {"electron_mass_mₑ": 7.1, "electron_masses_by_direction_mₑ": {"along b": 5.3, "along c": 8.2, "along a": 8.8}, "electron_density_of_states_mass_mₑ": 4.7, "effective_density_of_conduction_states_at_300_K_per_cm3": 2.6e+20, "distance_to_the_next_conduction_band_of_its_spin_eV": 0.61, "hole_mass_mₑ": 10, "hole_masses_by_direction_mₑ": {"along b": 7.5, "along a": 12, "along c": 12}, "hole_density_of_states_mass_mₑ": 7.2, "effective_density_of_valence_states_at_300_K_per_cm3": 4.8e+20, "distance_to_the_next_valence_band_of_its_spin_eV": 0.05}, "structure": {"cell": {"a": 5.915, "b": 13.227, "c": 5.863}, "sites": [["Ba", "4i", 0, 0.3559, 0], ["Ba", "4j", 0, 0.1443, 0.5], ["In", "2a", 0, 0, 0], ["Re", "2c", 0.5, 0, 0.5], ["O", "4i", 0, 0.1609, 0], ["O", "4j", 0, 0.351, 0.5], ["O", "8o", 0.2576, 0, 0.2679]], "relaxed_in": "r²SCAN", "starting_structure": "a calculated one, made by putting other elements into a structure from the Materials Project or the Crystallography Open Database and relaxing it with the learned potential PET-OMat"}, "ground_state": {"method": "r²SCAN", "program": "dft", "energy_above_hull_meV_per_atom": 0, "magnetic_order": "antiferromagnetic"}, "notes_on_the_results": {"notes": ["The gap of these bands, 0.29 eV, is well under HSE06's, 1.44, but HSE06 can overstate the gaps of such compounds, so either may be the nearer.", "The real crystal may be a metal, without these band edges.", "The magnetic cell is twice as large as the crystal's primitive cell. That folds the bands, so the next band can be the same one, brought from another wavevector.", "The remaining notes are on the crystal's structure and ground state.", "Without a U, the gap in r²SCAN of a compound with moments on an open d shell can be several times too narrow."], "on_the_method": {"known_error": "We have no test on magnets or on bands as narrow as its electrons' and holes', whose masses depend strongly on the functional, and whose real carriers often hop as small polarons."}}, "run_times": {"this_property": ["r²SCAN single point with band energies, 4 runs (28 atoms, 200 k-points, spin-polarised): from 47 s (bands at 39 k-points) to 2.9 min (bands at 193 k-points) on 16 vCPUs, summing to 7.3 min.", "BoltzTraP2, band interpolation and Boltzmann transport (28 atoms, 6 bands, 192 irreducible k-points): 3 s on 4 vCPUs (AMD EPYC).", "Together these used 2.0 vCPU-hours."]}}